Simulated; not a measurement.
{"formula": "SrMg6Zn2", "space_group": "P4/mmm", "property": "Bader charges", "method": {"name": "r²SCAN, with Bader's analysis of the density", "program": "our DFT code", "known_error": "In our tests on over 100 crystals, our DFT code's and VASP's mean charges of an element differed by 0.01 e in the median, and by about 0.3 e at most, in perchlorates, where our DFT code's match a calculation with all the electrons."}, "notes": ["Sites are numbered by element in the order of the structure's list, and are given only where an element's atoms differ by 0.05 e or more.", "A Bader charge is not an oxidation state: in a salt it's usually smaller, and in an alloy it also counts how the atoms share the space.", "Our own script averages the atoms' charges, and gives any maximum of the density on a bond between two like atoms of a non-metal or metalloid to those atoms.", "Electrons between the atoms, as in an electride, count as an atom's unless the density has a maximum there."], "structure": {"cell": {"a": 4.526, "c": 10.271}, "sites": [["Sr", "1a", 0, 0, 0], ["Mg", "1b", 0, 0, 0.5], ["Mg", "1d", 0.5, 0.5, 0.5], ["Mg", "4i", 0, 0.5, 0.2844], ["Zn", "2h", 0.5, 0.5, 0.1229]], "relaxed_in": "r²SCAN", "starting_structure": "a calculated one from the Alexandria database"}, "values": {"mean_charges_e": {"Sr": 1.34, "Mg": 0.45, "Zn": -2.02}, "charges_of_unlike_sites_e": {"Mg1": -0.72, "Mg2": -0.11, "Mg3": 0.88}, "mean_basin_volumes_Å3": {"Sr": 21.4, "Mg": 18.3, "Zn": 39.5}}, "ground_state": {"method": "r²SCAN", "program": "our DFT code", "energy_above_hull_meV_per_atom": 7, "magnetic_order": "none"}, "run_times": {"this_property": ["Our DFT code, r²SCAN single point with Bader charges (9 atoms, 432 k-points): 26 s on 4 vCPUs (AMD EPYC)."]}}